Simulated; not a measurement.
{"formula": "C4H6BF4LiO2", "space_group": "P2_12_12_1", "property": "electric field gradients and quadrupole couplings", "method": {"name": "r²SCAN+rVV10", "program": "dft", "known_error": "In our tests on 74 crystals, 83 quadrupole couplings of various elements lay typically 10% from the measured ones, and within 25% four times in five, though small ones can be far off."}, "notes": ["The gradients are for atoms at rest. Vzz is the tensor's principal value of largest size. A coupling is the size of eQVzz/h, for the isotope's tabulated quadrupole moment Q (Stone, IAEA, INDC(NDS)-0833, 2021). A site's number counts its element's sites in the structure's order.", "Our tests had no ²H. Where water or a CH₃, NH₃ or NH₄ group turns, a measured coupling is an average, and can be far smaller.", "The remaining notes are on the crystal's structure and ground state.", "The gap in r²SCAN+rVV10 is typically 20 to 30% too narrow, by our tests."], "caution": "Some of these results are doubtful; see the notes after them.", "structure": {"cell": {"a": 4.941, "b": 9.708, "c": 14.284}, "sites": [["Li", "4a", 0.0743, 0.0991, 0.0636], ["H", "4a", 0.1, 0.4896, 0.0781], ["H", "4a", 0.1111, 0.3255, 0.275], ["H", "4a", 0.1755, 0.9063, 0.8953], ["H", "4a", 0.1793, 0.6634, 0.8745], ["H", "4a", 0.236, 0.5516, 0.1861], ["H", "4a", 0.2348, 0.0844, 0.2758], ["B", "4a", 0.0778, 0.251, 0.8704], ["C", "4a", 0.0992, 0.8078, 0.0978], ["C", "4a", 0.104, 0.5756, 0.127], ["C", "4a", 0.1483, 0.2824, 0.3444], ["C", "4a", 0.1763, 0.1258, 0.3437], ["O", "4a", 0.1891, 0.9174, 0.0699], ["O", "4a", 0.2282, 0.6912, 0.0779], ["F", "4a", 0.1338, 0.1527, 0.9405], ["F", "4a", 0.1526, 0.2025, 0.7841], ["F", "4a", 0.202, 0.7796, 0.6276], ["F", "4a", 0.2789, 0.6271, 0.3926]], "relaxed_in": "r²SCAN+rVV10", "starting_structure": "a measured one from the Crystallography Open Database"}, "values": {"sites": {"Li": {"Vzz_1e21_V_per_m2": -0.113, "asymmetry": 0.37, "isotope": "7Li", "quadrupole_coupling_size_MHz": 0.11, "highest_NQR_line_MHz": 0.056}, "H1": {"Vzz_1e21_V_per_m2": 2.74, "asymmetry": 0.07, "isotope": "2H", "quadrupole_coupling_size_MHz": 0.19, "highest_NQR_line_MHz": 0.146}, "H2": {"Vzz_1e21_V_per_m2": 2.77, "asymmetry": 0.03, "isotope": "2H", "quadrupole_coupling_size_MHz": 0.192, "highest_NQR_line_MHz": 0.145}, "H3": {"Vzz_1e21_V_per_m2": 2.81, "asymmetry": 0.02, "isotope": "2H", "quadrupole_coupling_size_MHz": 0.194, "highest_NQR_line_MHz": 0.146}, "H4": {"Vzz_1e21_V_per_m2": 2.73, "asymmetry": 0.03, "isotope": "2H", "quadrupole_coupling_size_MHz": 0.189, "highest_NQR_line_MHz": 0.143}, "H5": {"Vzz_1e21_V_per_m2": 2.68, "asymmetry": 0.08, "isotope": "2H", "quadrupole_coupling_size_MHz": 0.185, "highest_NQR_line_MHz": 0.143}, "H6": {"Vzz_1e21_V_per_m2": 2.82, "asymmetry": 0.02, "isotope": "2H", "quadrupole_coupling_size_MHz": 0.195, "highest_NQR_line_MHz": 0.147}, "B": {"Vzz_1e21_V_per_m2": -0.43, "asymmetry": 0.11, "Vzz_axis": "towards a neighbouring F", "isotope": "11B", "quadrupole_coupling_size_MHz": 0.425, "highest_NQR_line_MHz": 0.213}, "C1": {"Vzz_1e21_V_per_m2": 4.07, "asymmetry": 0.92}, "C2": {"Vzz_1e21_V_per_m2": 5.15, "asymmetry": 0.11}, "C3": {"Vzz_1e21_V_per_m2": 1.07, "asymmetry": 0.63}, "C4": {"Vzz_1e21_V_per_m2": -1.26, "asymmetry": 1.0}, "O1": {"Vzz_1e21_V_per_m2": -13.6, "asymmetry": 0.33, "isotope": "17O", "quadrupole_coupling_size_MHz": 8.41, "highest_NQR_line_MHz": 2.47}, "O2": {"Vzz_1e21_V_per_m2": 14.2, "asymmetry": 0.42, "isotope": "17O", "quadrupole_coupling_size_MHz": 8.8, "highest_NQR_line_MHz": 2.55}, "F1": {"Vzz_1e21_V_per_m2": 14.7, "asymmetry": 0.05}, "F2": {"Vzz_1e21_V_per_m2": 14.6, "asymmetry": 0.02}, "F3": {"Vzz_1e21_V_per_m2": 14.8, "asymmetry": 0.07}, "F4": {"Vzz_1e21_V_per_m2": 14.5, "asymmetry": 0.09}}}, "ground_state": {"method": "r²SCAN+rVV10", "program": "dft", "energy_above_hull_meV_per_atom": 111, "magnetic_order": "none"}, "notes_on_the_results": {"notes": ["Among the atoms of B, Vzz lies along 4 different directions.", "By Löwdin's projections, B's p orbital along the axis of Vzz holds 0.52 electrons, and the two across it 0.51 each on average. These counts move charge from anions to cations, so they compare only between sites with like neighbours, and to about 0.03 electron. In our tests an imbalance of under 0.2 electron followed the gradient poorly.", "Where the asymmetry is near 1, Vzz's sign and axis say little.", "The remaining notes are on the crystal's structure and ground state.", "Its volume ends 7% smaller than in the measured structure from which it began. The calculation leaves out thermal and zero-point expansion."]}, "run_times": {"this_property": ["r²SCAN+rVV10 single point with electric field gradients (72 atoms, 60 k-points): 31 s on 16 vCPUs (AMD EPYC).", "r²SCAN+rVV10 single point (72 atoms, 60 k-points): 45 s on 16 vCPUs (AMD EPYC).", "Together these used 20 vCPU-minutes."]}}